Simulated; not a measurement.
{"formula": "Sr2HfO4", "space_group": "Pbam", "property": "elastic stiffness", "method": {"name": "r²SCAN, from the stresses under strains of about 1% with the atoms relaxed, at 0 K", "program": "dft", "known_error": "In our tests of r²SCAN on semiconductors and insulators without moments, the bulk modulus was typically 6% from the measured one (167 crystals), and the shear modulus 4%, mostly too high (57)."}, "notes": ["The constants are the independent ones, in Voigt's notation, with x along a and y in the plane of a and b.", "The first three moduli are a polycrystal's, as Hill's means of Reuss's and Voigt's bounds, and they give the sound speeds and the Debye temperature. The hydrostatic bulk modulus is a single crystal's, in the limit of zero pressure. The minimum conductivity is Cahill's estimate of what vibrations alone would carry in the same solid fully disordered, at high temperature, and isn't the crystal's.", "An elastically stable crystal can still have unstable vibrations.", "The values leave out spin–orbit coupling.", "The remaining notes are on the crystal's structure and ground state.", "The gap in r²SCAN is typically 20 to 30% too narrow, by our tests."], "caution": "The crystal's structure or ground state is in some doubt; see the notes after the results.", "structure": {"cell": {"a": 6.047, "b": 10.249, "c": 3.352}, "sites": [["Sr", "4g", 0.0665, 0.3204, 0], ["Hf", "2b", 0, 0, 0.5], ["O", "4g", 0.2129, 0.0461, 0], ["O", "4h", 0.1314, 0.8149, 0.5]], "relaxed_in": "r²SCAN", "starting_structure": "a calculated one from the Materials Project"}, "values": {"bulk_modulus_GPa": 122, "shear_modulus_GPa": 63.0, "young_modulus_GPa": 161, "poisson_ratio": 0.28, "elastically_stable": true, "elastic_constants_GPa": {"C11": 220, "C12": 94.4, "C13": 57.3, "C22": 167, "C23": 78.7, "C33": 256, "C44": 75.9, "C55": 44.9, "C66": 70.2}, "density_g_per_cm3": 6.68, "hydrostatic_bulk_modulus_GPa": 121, "bulk_modulus_bounds_GPa": [121, 123], "shear_modulus_bounds_GPa": [60.3, 65.7], "universal_anisotropy_index": 0.46, "bulk_over_shear_modulus": 1.94, "young_moduli_along_x_y_z_GPa": [166, 114, 218], "linear_compressibilities_along_x_y_z_per_TPa": [2.43, 3.55, 2.27], "longitudinal_sound_speed_km_per_s": 5.55, "transverse_sound_speed_km_per_s": 3.07, "mean_sound_speed_km_per_s": 3.42, "debye_temperature_K": 415, "minimum_lattice_thermal_conductivity_W_per_m_K": 1.1}, "ground_state": {"method": "r²SCAN", "program": "dft", "energy_above_hull_meV_per_atom": 47, "magnetic_order": "none"}, "notes_on_the_results": {"notes": ["The remaining notes are on the crystal's structure and ground state.", "Another structure of this formula, one from the Materials Project in space group P4_2/ncm, lies 36 meV per atom below the crystal."]}, "run_times": {"this_property": ["r²SCAN relaxation in a fixed cell for the elastic constants, 7 runs (14 atoms, 135 k-points): from 7 s (1 step) to 20 s (5 steps) on 16 vCPUs (AMD EPYC), summing to 1.7 min."]}}